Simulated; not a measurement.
{"series": "Loss of Me from SiMeₙ(OH)₄₋ₙ as a radical, in the gas", "what_changes": "the number of Me ligands, n", "about": "These values are gathered from the members' own records, and the series may have further members that aren't given here. A pair of members is compared in the methods that have both. The methods disagree on it if two put it in opposite orders, each by more than any stated margin, and it's otherwise too close to tell if one is within that margin. Signs are counted likewise. A percentage is null where the mean size is within the margin. Agreement between methods doesn't show that they're right.", "quantities": [{"quantity": "the reaction's enthalpy at 298 K, in kJ/mol", "methods_and_checks": ["Single points, in Gaussian bases, on PBE0-D3(BJ) structures, with shared vibrational and spin–orbit terms. CCSD(T) is in a triple-zeta basis, with MP2's correction to quadruple zeta. A member may never have been made. The check that follows covers only the members that are marked as within it. On 36 measured main-group bond enthalpies (nearly all to H, halogens or alkyls, and none of them to Ga or In), ωB97M-V is off by a mean of 10 kJ/mol (3.1%), and passes the marks that were set beforehand."], "members": [{"member": "SiMe(OH)3", "note": "It's within the check.", "ωB97M-V": 414.4, "PBE0-D3(BJ)": 391.8, "r²SCAN-D4": 373.8, "ωB97M(2)": 411.8, "CCSD(T)": 405.5}, {"member": "SiMe2(OH)2", "note": "It's within the check.", "ωB97M-V": 405.9, "PBE0-D3(BJ)": 383.5, "r²SCAN-D4": 366.8, "ωB97M(2)": 404.1, "CCSD(T)": 396.9}, {"member": "SiMe3(OH)", "note": "It's within the check.", "ωB97M-V": 398.7, "PBE0-D3(BJ)": 376.0, "r²SCAN-D4": 360.0, "ωB97M(2)": 396.6, "CCSD(T)": 388.7}, {"member": "SiMe4", "note": "It's within the check.", "ωB97M-V": 395.7, "PBE0-D3(BJ)": 372.7, "r²SCAN-D4": 356.8, "ωB97M(2)": 393.4, "CCSD(T)": 384.4}], "agreement": {"margin": 4.0, "all methods": {"on_each_member's_sign": {"agree": 4, "disagree": 0}, "on_each_pair's_order": {"agree": 5, "disagree": 0, "too_close_to_tell": 1}}, "PBE0-D3(BJ) against ωB97M-V": {"on_each_member's_sign": {"agree": 4, "disagree": 0}, "on_each_pair's_order": {"agree": 5, "disagree": 0, "too_close_to_tell": 1}, "mean_difference": -22.7, "mean_absolute_difference_as_percent_of_the_mean_size": 5.6, "mean_absolute_difference_in_changes_between_members_as_percent_of_their_mean_size": 3.0}, "r²SCAN-D4 against ωB97M-V": {"on_each_member's_sign": {"agree": 4, "disagree": 0}, "on_each_pair's_order": {"agree": 5, "disagree": 0, "too_close_to_tell": 1}, "mean_difference": -39.3, "mean_absolute_difference_as_percent_of_the_mean_size": 9.7, "mean_absolute_difference_in_changes_between_members_as_percent_of_their_mean_size": 9.3}, "ωB97M(2) against ωB97M-V": {"on_each_member's_sign": {"agree": 4, "disagree": 0}, "on_each_pair's_order": {"agree": 5, "disagree": 0, "too_close_to_tell": 1}, "mean_difference": -2.2, "mean_absolute_difference_as_percent_of_the_mean_size": 0.5, "mean_absolute_difference_in_changes_between_members_as_percent_of_their_mean_size": 4.1}, "CCSD(T) against ωB97M-V": {"on_each_member's_sign": {"agree": 4, "disagree": 0}, "on_each_pair's_order": {"agree": 5, "disagree": 0, "too_close_to_tell": 1}, "mean_difference": -9.8, "mean_absolute_difference_as_percent_of_the_mean_size": 2.4, "mean_absolute_difference_in_changes_between_members_as_percent_of_their_mean_size": 13.0}}}, {"quantity": "the length of the bond that breaks, in Å", "methods_and_checks": ["Relaxed in PBE0-D3(BJ), in the DFT code. On 33 measured gas-phase bond lengths, PBE0-D3(BJ) is off by a mean of 0.009 Å (0.5%), and passes the marks that were set beforehand."], "members": [{"member": "SiMe(OH)3", "PBE0-D3(BJ)": 1.846}, {"member": "SiMe2(OH)2", "PBE0-D3(BJ)": 1.856}, {"member": "SiMe3(OH)", "PBE0-D3(BJ)": 1.87}, {"member": "SiMe4", "PBE0-D3(BJ)": 1.876}]}]}